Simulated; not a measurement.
{"formula": "MoRuP", "space_group": "P-62m", "property": "plasma frequency and Fermi velocity", "method": {"name": "r²SCAN", "program": "The DFT code and BoltzTraP2 26.3.1", "known_error": "In our tests on 28 metals, its plasma frequencies missed the measured ones by 13% in the median and were mostly too high, most of all in the magnets Fe and FeSn, at 1.7 and 2.6 times the measured."}, "notes": ["BoltzTraP2 interpolated the bands from 273 irreducible k-points. The sums over the Fermi surface are at 300 K, without spin–orbit coupling. The plasma frequency is Drude's, unscreened. All electrons are taken to have one mean free path λ, which isn't calculated. Correlations that make electrons heavier are left out.", "These are the figures of the magnetic order that is given, and can change much with that order."], "caution": "The crystal's structure or ground state is in some doubt; see the notes after the results.", "structure": {"cell": {"a": 6.055, "c": 3.839}, "sites": [["Mo", "3f", 0.4054, 0, 0], ["Ru", "3g", 0.7383, 0, 0.5], ["P", "1a", 0, 0, 0], ["P", "2d", "1/3", "2/3", 0.5]], "relaxed_in": "r²SCAN", "starting_structure": "a calculated one from the Materials Project"}, "values": {"plasma_frequency_eV": 2.18, "rms_fermi_velocity_1e5_m_per_s": 2.05, "resistivity_times_mean_free_path_1e-16_ohm_m2": 23.3, "lowest_plasma_frequency_eV": 1.93, "highest_plasma_frequency_eV": 2.29, "resistivity_times_mean_free_path_along_best_axis_1e-16_ohm_m2": 21.7, "resistivity_times_mean_free_path_along_worst_axis_1e-16_ohm_m2": 27.5, "spin_polarisation_of_current_percent": 10}, "ground_state": {"method": "r²SCAN", "program": "dft", "energy_above_hull_meV_per_atom": 43, "magnetic_order": "ferrimagnetic", "kind_of_order_is_decided_in_this_method": false}, "notes_on_the_results": {"notes": ["The plasma frequency is 2.29 eV in the ab plane and 1.93 along c, with a root mean square of 2.18.", "The resistivity times λ is 21.7 × 10⁻¹⁶ Ω m² in the ab plane and 27.5 along c, with a harmonic mean of 23.3.", "The mean plasma frequency is 1.61 eV for the majority spin and 1.46 eV for the minority spin, which add in squares. In these sums the two spins have 0.23 and 0.36 states per eV and atom, with root-mean-square velocities of 2.43 and 1.76 × 10⁵ m/s. With one relaxation time, the current's spin polarisation is 10%, in favour of the majority spin.", "The remaining notes are on the crystal's structure and ground state.", "The crystal lies 43 meV per atom above another structure of this formula, a measured one (COD 1532784) in space group Pnma.", "The magnetic order is undecided, since the lowest states are too close to rank with confidence. DFT often gives a metal weak moments that the real one lacks, so this one's may not be real."]}, "run_times": {"this_property": ["r²SCAN single point with band energies, 3 runs (9 atoms, 832 k-points, spin-polarised): from 26 s (bands at 118 k-points) to 41 s (bands at 320 k-points) on 16 vCPUs (AMD EPYC), summing to 94 s.", "BoltzTraP2, band interpolation and Boltzmann transport, 2 runs (9 atoms): 3 s (9 bands, 118 irreducible k-points) and 4 s (10 bands, 273 irreducible k-points) on 4 vCPUs (AMD EPYC).", "Together these used 26 vCPU-minutes."]}}